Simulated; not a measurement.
{"formula": "RbSc3O5", "space_group": "Pnma", "property": "spin–orbit splittings at the band edges", "method": {"name": "r²SCAN with spin–orbit coupling", "program": "dft", "known_error": "In our tests on 11 semiconductors with no atom heavier than tellurium, r²SCAN's split-off energies were typically 5% under the measured ones (in Carrier and Wei, arXiv:cond-mat/0403409), while its gaps are usually too narrow, and its spin splittings have had only one test against measurement (Sakano et al., arXiv:1205.3005)."}, "notes": ["The bands, and so the gap, were made self-consistent with spin–orbit coupling, with no atom moved.", "The crystal has an inversion, which with time reversal keeps every level twofold, so no band's spins are split.", "The remaining notes are on the crystal's structure and ground state.", "The gap in r²SCAN is typically 20 to 30% too narrow, by our tests."], "structure": {"cell": {"a": 9.76, "b": 3.197, "c": 16.1}, "sites": [["Rb", "4c", 0.0386, 0.25, 0.1251], ["Sc", "4c", 0.0963, 0.25, 0.6618], ["Sc", "4c", 0.1935, 0.25, 0.3173], ["Sc", "4c", 0.3487, 0.25, 0.9883], ["O", "4c", 0.0249, 0.25, 0.4203], ["O", "4c", 0.2215, 0.25, 0.5544], ["O", "4c", 0.2228, 0.25, 0.8897], ["O", "4c", 0.3203, 0.25, 0.2179], ["O", "4c", 0.4218, 0.25, 0.7715]], "relaxed_in": "r²SCAN", "starting_structure": "a guess, made by putting other elements into another crystal's structure, and relaxing or resizing it with learned potentials"}, "values": {"r²SCAN_gap_without_the_coupling_eV": 4.43, "r²SCAN_gap_with_the_coupling_eV": 4.43, "valence_top_at": "Γ", "conduction_bottom_at": "Γ", "valence_spin_splitting_meV": 0, "valence_spin_splitting_coefficient_α_eV_Å": 0, "conduction_spin_splitting_meV": 0, "conduction_spin_splitting_coefficient_α_eV_Å": 0}, "ground_state": {"method": "r²SCAN", "program": "dft", "energy_above_hull_meV_per_atom": 0, "magnetic_order": "none"}, "notes_on_the_results": {"notes": ["Without the coupling, neither edge is a threefold level that lies clear of the other bands, so no split-off energy is given."]}, "run_times": {"this_property": ["r²SCAN+SOC single point with band energies (36 atoms, 20 k-points, with a search for the band edges over many further k-points): 74 s on 16 vCPUs (Intel Xeon)."]}}